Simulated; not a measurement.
{"formula": "Li2Ag2MgF6", "space_group": "C2/m", "property": "band gap", "method": {"name": "HSE06, without phonons or spin–orbit coupling, but for the values that name the coupling", "program": "dft"}, "notes": ["Coordinates of k are in the reciprocal axes of the conventional cell."], "structure": {"cell": {"a": 5.143, "b": 8.777, "c": 6.088, "beta": 109.1}, "sites": [["Li", "4g", 0, 0.3353, 0], ["Ag", "4h", 0, 0.174, 0.5], ["Mg", "2a", 0, 0, 0], ["F", "4i", 0.2524, 0, 0.8163], ["F", "8j", 0.2289, 0.1664, 0.1853]], "relaxed_in": "r²SCAN", "starting_structure": "a calculated one from the Alexandria database"}, "values": {"band_gap_eV": 4.14, "gap_type": "indirect", "valence_top_at": "zone-boundary point k = (0, 1, 0)", "conduction_bottom_at": "Γ", "least_direct_gap_eV": 4.3, "least_direct_gap_at": "Γ", "band_gap_with_spin_orbit_eV": 4.06}, "ground_state": {"method": "r²SCAN", "program": "dft", "energy_above_hull_meV_per_atom": 41, "band_gap_eV": 2.67, "magnetic_order": "none"}, "notes_on_the_results": {"notes": ["The gap with spin–orbit coupling is HSE06's, less the 0.08 eV that the coupling takes from the gap in r²SCAN on this structure."], "on_the_method": {"known_error": "In our tests on ten ionic halides to which it gave 4 to 6 eV, HSE06 was 1.1 to 2.6 eV narrower than the measured band gap."}}, "run_times": {"this_property": ["HSE06 single point with band energies (11 atoms, 84 k-points, bands at 4 k-points): 17 s on 16 vCPUs (Intel Xeon).", "r²SCAN+SOC single point with band energies (11 atoms, 84 k-points, with a search for the band edges over many further k-points): 14 s on 16 vCPUs (Intel Xeon).", "Together these used 8.3 vCPU-minutes.", "Of these, the runs added for a study of the band edges with spin–orbit coupling (methods run: r²SCAN+SOC) used 3.7 vCPU-minutes.", "A calculation may also rest on runs that weren't added for it."]}}